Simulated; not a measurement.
{"formula": "CrWO4", "space_group": "P2_1/c", "property": "relaxed structure and formation energy", "method": {"name": "r²SCAN+U (U = 1 eV on Cr and 3 eV on W)", "program": "dft", "known_error": "On oxides and halides with a U in our tests, it missed measured formation enthalpies by 0.03 eV per atom and volumes by 1% on average. Its competing phases and elements may have used any of our builds. Put on one zero, their energies agreed within 0.13 meV per atom in nine of ten, but about one magnetic run in fifty ended in another state."}, "notes": ["A learned potential took the relaxation's first steps, and DFT finished it. No distortion of lower symmetry was looked for, except any that an order of spins or orbitals brings, so the crystal may be unstable against one.", "The values with spin–orbit coupling rest on a further run, with no atom moved and the spins started along c. All the others leave it out.", "The hull is built from a list of measured and predicted phases of these elements, in the same method. Most of those were relaxed by a learned potential and then loosely by DFT, which in a few left the potential's cell as it was.", "The energies of the metals with a U, and of O₂, F₂ and Cl₂, each have a shift that is fitted to measured formation enthalpies.", "A label such as O1 counts that element's sites, in the structure's order.", "The formation energy is relative to Cr's fitted energy, W's fitted energy and O₂'s fitted energy.", "The formation energy isn't corrected for spin–orbit coupling.", "The gap in r²SCAN+U may be too narrow, but a U on Mo or W can also open a gap in a crystal that is really a metal.", "The magnetic orders were compared without spin–orbit coupling, which is strong on W, and can change which is lowest.", "r²SCAN+U can choose the wrong magnetic order, or give one to a crystal that really has none."], "caution": "Some of these results are doubtful; see the notes after them.", "structure": {"cell": {"a": 5.51, "b": 4.559, "c": 5.533, "beta": 112.28}, "sites": [["Cr", "2a", 0, 0, 0], ["W", "2d", 0.5, 0, 0.5], ["O", "4e", 0.1564, 0.1909, 0.3491], ["O", "4e", 0.3494, 0.6994, 0.6507]], "relaxed_in": "r²SCAN+U (U = 1 eV on Cr and 3 eV on W)", "before_relaxation": {"source": "a calculated one from the Alexandria database", "space_group": "P2_1/c", "cell": {"a": 5.606, "b": 4.66, "c": 5.622, "beta": 112.2}, "sites": [["Cr", "2a", 0, 0, 0], ["W", "2d", 0.5, 0, 0.5], ["O", "4e", 0.157, 0.1908, 0.3495], ["O", "4e", 0.3502, 0.6984, 0.6512]]}}, "values": {"formation_energy_eV_per_atom": -2.228, "energy_above_hull_meV_per_atom": 34, "band_gap_eV": 0.29, "gap_is_direct": false, "least_direct_gap_eV": 0.84, "density_g_per_cm3": 7.74, "volume_Å3_per_atom": 10.72, "magnetic_order": "ferromagnetic", "kind_of_order_is_decided_in_this_method": true, "net_moment_μB_per_formula_unit": 4.0, "band_gap_with_spin_orbit_eV": 0.34, "dimensions_of_bonding": 3, "is_polar": false, "nearest_neighbours_Å": {"W–O": 1.95, "Cr–O": 1.99}, "neighbours": {"Cr": "6 O (4 at 1.99 and 2 at 2.00 Å) [CrO₆ octahedron, angles 79 to 101°]", "W": "6 O (2 at 1.95, 2 at 1.96 and 2 at 2.01 Å) [WO₆ octahedron, angles 79 to 101°]", "O1": "1 W at 1.96 Å and 2 Cr at 1.99 Å", "O2": "2 W at 1.95 and 2.01 Å and 1 Cr at 2.00 Å"}, "shortest_distances_of_other_pairs_Å": {"Cr–W": 3.08, "Cr–Cr": 3.58, "W–W": 3.58}, "lowest_mixture_of_other_formulas": [{"formula": "Cr2WO6", "space_group": "P4_2/mnm", "share_of_atoms": 0.75, "formation_energy_eV_per_atom": -2.315, "structure_is_from": "the Materials Project"}, {"formula": "WO2", "space_group": "P4_2/mnm", "share_of_atoms": 0.25, "formation_energy_eV_per_atom": -1.988, "structure_is_from": "the Materials Project"}], "energy_above_that_mixture_meV_per_atom": 6}, "notes_on_the_results": {"notes": ["Through its 6 O, Cr shares edges with 2 W, and corners with 4 Cr (Cr–O–Cr 128°) and 4 W. Through its 6 O, W shares edges with 2 Cr, and corners with 4 Cr and 4 W (W–O–W 130°).", "The crystal lies 34 meV per atom above another structure of this formula, one from the Materials Project in space group Cmmm. That structure has a formation energy of −2.262 eV per atom and 10.7 Å³ per atom, and is listed with 6 atoms in its primitive cell. On its own mesh of k-points, that structure's gap is 0.8 eV in r²SCAN+U (a full calculation may find another magnetic order, and a gap that differs by about 1 eV).", "Occupations of the d shells' natural orbitals, out of 1 for each spin, with U = 1 eV on Cr and 3 eV on W: Cr, majority 0.98, 0.97, 0.96, 0.36, 0.29 and minority 0.23, 0.21, 0.09, 0.08, 0.06; W, majority 0.96, 0.39, 0.37, 0.35, 0.29 and minority 0.36, 0.34, 0.25, 0.22, 0.16.", "The electrons with a U may settle in several states, and this is the lowest that a search found in this cell.", "The band gap is indirect, from a point near k = (0.14, 0.23, 0.41) to Γ. Both edges of the gap belong to the majority spin. The least direct gap within one spin lies at the zone-boundary point k = (0.5, 0, 0). Here k is in the reciprocal axes of the conventional cell."]}, "run_times": {"relaxation_and_ground_state": ["The learned potential PET-OMat, first guess at the structure, which DFT may not use (12 atoms): 7 s on 4 vCPUs (Intel Xeon).", "r²SCAN+U single point, 10 runs (12 atoms): from 9 s (64 k-points, spin-polarised) to 18 s (160 k-points, spin-polarised, light settings) on 4 vCPUs (AMD EPYC), summing to 2.1 min.", "r²SCAN+U single point, 24 runs (spin-polarised): from 9 s (12 atoms, 150 k-points, light settings) to 65 s (48 atoms, 84 k-points) on 16 vCPUs (AMD EPYC), summing to 7.8 min.", "r²SCAN+U search for the lowest filling of the orbitals, 2 runs (12 atoms, 24 k-points, spin-polarised, light settings): 12 to 53 s each on 4 vCPUs (AMD EPYC).", "r²SCAN+U relaxation, 5 runs (spin-polarised): from 15 s (12 atoms, 150 k-points, 7 steps) to 2.1 min (48 atoms, 40 k-points, 7 steps) on 16 vCPUs (AMD EPYC), summing to 4.2 min.", "r²SCAN+U single point with band energies, 3 runs (12 atoms, 336 k-points, spin-polarised): from 12 s (bands at 15 k-points) to 24 s (bands at 281 k-points) on 16 vCPUs (AMD EPYC), summing to 49 s.", "r²SCAN+U single point with band energies (12 atoms, 90 k-points, bands at 18 k-points, spin-polarised): 19 s on 4 vCPUs (AMD EPYC).", "r²SCAN+U+SOC single point with band energies (12 atoms, 90 k-points, bands at 18 k-points): 16 s on 16 vCPUs (AMD EPYC).", "Together these used 3.7 vCPU-hours."]}}